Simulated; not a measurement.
{"material": "CuPd(110) on LiYF₄(112) (scheelite structure)", "family": "metal films on oxides and halides", "design": {"metal": "CuPd(110)", "substrate": "LiYF4(112)"}, "interface": "CuPd(110) on LiYF₄(112) (scheelite structure)", "metal_structure": "caesium chloride", "model": "A clean film on a clean face, at 0 K. It is strained to a common cell with at least six of its atoms to a layer, and never to a smaller one or a multiple of that, even where the two lattices match, so it usually meets the face at many different sites. The work of adhesion is the work to part them, or twice the metal's surface energy if that is less. The contact angle follows from it by the Young–Dupré equation.", "method": "r²SCAN+rVV10 with PAW at 450 eV, in the DFT code. The learned potential PET-MAD searched for the face's reconstruction and the film's placing, and DFT relaxed the lowest that it found, with the ceramic's lower half held and the film's outer layers rigid. There is no dipole correction. Each material's crystal and surface energy, and an insulator's band edges, were calculated once beforehand, and aren't among this design's timed runs.", "check_against_measurements": {"summary": "The work of adhesion was compared with published wetting, mostly read at second hand (Harding 1970, Ogino 1973, Li 1992, Gladkikh 2015, and others). Nearly all is of liquid drops, whose works were divided by 0.78, the median ratio of the liquids' measured tensions to the calculated surface energies. On 46 pairs, changes were 0.73 J/m² off, against 0.84 for predicting none, but changes of substrate alone were no better than predicting none, and Fe, Co and Ni on silica came out about 1 J/m² too low. So the least change is supported only for a change of metal. A single contact angle, fitted to all pairs, does better, at 0.60. Pairs that reacted in the laboratory were left out, though some are allowed here, such as Ti on MgO. The angle was not scored, and the height and the barrier are unchecked. Three pairs that were found later, on Y₂O₃ and BaTiO₃, were missed by 0.4 to 0.6 J/m², and leave those figures nearly as they are. Only 16 of the listed crystals were compared, so the rest are unchecked, as are films of Sb, Bi and compounds.", "properties": {"work of adhesion": {"bar": "missed, with an error in a change of 0.73 J/m² where at most 0.45 was allowed, and 73% of signs right where 80% were needed", "least_change_taken_as_resolved": "0.8 J/m²"}}, "failed": {"a work of adhesion's change between two substrates": "an error in a change of 0.68 J/m², against a bar of 0.45 and 0.60 for predicting no change"}}, "known_limit": "The work to part is the strained film's, while the metal's surface energy is the unstrained one. The contact angle, the cap on the work of adhesion and any interface energy therefore mix the two, and may be biased where the strain changes the film's area by over 5%, as it does in this cell. The size of that bias wasn't calculated.", "warnings": ["The film is perfectly ordered, and none of its elements is let gather at a face. Its contact angle is only formal."], "work_of_adhesion_J_per_m2": 0.53, "work_to_part_J_per_m2": 0.53, "work_to_part_before_sides_relax_J_per_m2": 0.61, "work_to_part_by_PET_MAD_J_per_m2": 0.32, "given_back_as_sides_relax_J_per_m2": {"film": 0.01, "ceramic": 0.06}, "contact_angle_degrees": 137, "metal_surface_energy_J_per_m2": 1.95, "ceramic_surface_energy_mean_of_both_faces_J_per_m2": 0.75, "first_layer_above_highest_ceramic_atom_angstrom": 2.12, "first_layer_to_nearest_ceramic_atom": {"Cu–F": {"least_angstrom": 2.26, "mean_angstrom": 2.79, "film_atoms": 8, "film_atoms_near_the_least": 3, "near_means_within_angstrom": 0.35}, "Cu–Li": {"least_angstrom": 3.35, "mean_angstrom": 3.85, "film_atoms": 8, "film_atoms_near_the_least": 5, "near_means_within_angstrom": 0.35}, "Cu–Y": {"least_angstrom": 3.33, "mean_angstrom": 3.81, "film_atoms": 8, "film_atoms_near_the_least": 3, "near_means_within_angstrom": 0.35}, "Pd–F": {"least_angstrom": 2.39, "mean_angstrom": 2.83, "film_atoms": 8, "film_atoms_near_the_least": 3, "near_means_within_angstrom": 0.35}, "Pd–Li": {"least_angstrom": 3.39, "mean_angstrom": 3.84, "film_atoms": 8, "film_atoms_near_the_least": 5, "near_means_within_angstrom": 0.35}, "Pd–Y": {"least_angstrom": 3.27, "mean_angstrom": 3.87, "film_atoms": 8, "film_atoms_near_the_least": 2, "near_means_within_angstrom": 0.35}}, "in_the_top_angstrom_of_a_cell_of_the_bare_face": "4 F", "area_angstrom2": 93.8, "film_principal_strains": [0.0076, -0.0641], "angle_as_laid_between_film_shortest_in_plane_bond_and_face_shortest_repeat_degrees": 20.5, "k_mesh": [3, 3, 1], "electron_barrier_with_HSE06_edges_eV": 4.44, "ceramic_HSE06_gap_on_its_mesh_eV": 10.41, "barrier_range_over_the_middle_atoms_eV": 0.55, "barrier_definition": "The bulk's HSE06 conduction edge, lined up on the electrostatic potential at the slab's middle atoms, less the slab's r²SCAN+rVV10 Fermi level. The range is the span of those atoms' line-ups. That span is between single sites of a thin, relaxed slab, and isn't the mean's error. In 173 test designs the innermost atoms alone moved the mean by at most about 0.25 eV.", "bulk_HSE06_and_r2SCAN_edges_seconds_on_16_CPUs": 134, "crystals": ["LiYF₄ is indexed in I41/a, with a = 5.135 Å, c = 10.692 Å, as DFT relaxed it. It started from the Crystallography Open Database's entry 2001129, which PET-MAD relaxed first.", "CuPd is indexed in Pm-3m, with a = 2.966 Å, as DFT relaxed it. It started from the Crystallography Open Database's entry 9008813, which PET-MAD relaxed first."], "structure_relaxed_by_PET_MAD": {"cell_angstrom": [[-7.261, 6.462, 0.0], [-7.261, -6.462, 0.0], [0.0, 0.0, 27.891]], "elements": ["F", "F", "F", "F", "F", "F", "F", "F", "Li", "Li", "Li", "Li", "Y", "Y", "Y", "Y", "F", "F", "F", "F", "F", "F", "F", "F", "F", "F", "F", "F", "F", "F", "F", "F", "Li", "Li", "Li", "Li", "Y", "Y", "Y", "Y", "F", "F", "F", "F", "F", "F", "F", "F", "F", "F", "F", "F", "F", "F", "F", "F", "Li", "Li", "Li", "Li", "Y", "Y", "Y", "Y", "F", "F", "F", "F", "F", "F", "F", "F", "Pd", "Pd", "Pd", "Pd", "Pd", "Pd", "Pd", "Pd", "Cu", "Cu", "Cu", "Cu", "Cu", "Cu", "Cu", "Cu", "Pd", "Pd", "Pd", "Pd", "Pd", "Pd", "Pd", "Pd", "Cu", "Cu", "Cu", "Cu", "Cu", "Cu", "Cu", "Cu", "Pd", "Pd", "Pd", "Pd", "Pd", "Pd", "Pd", "Pd", "Cu", "Cu", "Cu", "Cu", "Cu", "Cu", "Cu", "Cu", "Pd", "Pd", "Pd", "Pd", "Pd", "Pd", "Pd", "Pd", "Cu", "Cu", "Cu", "Cu", "Cu", "Cu", "Cu", "Cu"], "positions_angstrom": [[-1.198, 0.809, 5.5], [-8.459, 0.809, 5.5], [-5.635, 1.029, 5.938], [-12.896, 1.029, 5.938], [-10.982, -1.295, 5.834], [-3.721, -1.295, 5.834], [-7.106, 4.51, 6.214], [-7.106, -1.952, 6.214], [-12.624, -0.77, 6.499], [-5.363, -0.77, 6.499], [-3.734, 2.269, 6.659], [-10.995, 2.269, 6.659], [-9.093, -0.933, 6.69], [-1.832, -0.933, 6.69], [-7.234, -4.217, 6.705], [-7.234, 2.245, 6.705], [-9.295, -3.234, 6.669], [-9.295, 3.228, 6.669], [-5.236, 2.961, 7.533], [-5.236, -3.502, 7.533], [-3.098, 0.779, 7.56], [-10.359, 0.779, 7.56], [-7.612, -6.054, 7.892], [-7.612, 0.409, 7.892], [-12.287, -1.01, 8.483], [-5.026, -1.01, 8.483], [-9.491, -1.293, 8.842], [-2.23, -1.293, 8.842], [-7.491, -3.393, 8.804], [-7.491, 3.07, 8.804], [-3.422, 2.619, 9.544], [-10.683, 2.619, 9.544], [-9.077, -2.888, 9.684], [-9.077, 3.574, 9.684], [-7.261, -6.119, 9.683], [-7.261, 0.343, 9.683], [-5.446, 3.574, 9.684], [-5.446, -2.888, 9.684], [-3.631, 0.343, 9.683], [-10.892, 0.343, 9.683], [-5.654, 1.302, 9.837], [-12.915, 1.305, 9.835], [-1.598, 0.805, 10.624], [-8.858, 0.804, 10.614], [-6.845, 5.204, 10.541], [-6.861, -1.264, 10.535], [-11.316, -1.525, 10.899], [-4.071, -1.517, 10.909], [-8.732, -3.025, 11.54], [-8.712, 3.437, 11.512], [-5.937, 3.136, 11.834], [-5.955, -3.32, 11.833], [-3.86, 1.0, 11.903], [-11.125, 0.982, 11.889], [-7.038, 0.629, 12.709], [-7.039, -5.823, 12.722], [-5.404, 1.616, 12.748], [-12.648, 1.634, 12.75], [-10.911, -1.746, 12.776], [-3.654, -1.77, 12.784], [-9.122, -4.889, 12.745], [-9.125, 1.589, 12.715], [-7.244, -1.629, 12.668], [-7.221, 4.827, 12.673], [-9.27, -0.693, 13.057], [-2.007, -0.711, 13.029], [-12.543, -1.333, 13.574], [-5.3, -1.364, 13.621], [-3.365, 2.982, 13.557], [-10.64, 2.96, 13.503], [-7.778, -3.419, 13.86], [-7.781, 3.028, 13.82], [-6.126, -4.332, 16.062], [-9.746, -1.06, 16.006], [-10.679, 3.034, 15.953], [-7.05, -0.18, 16.004], [-7.943, 3.781, 16.069], [-4.312, 0.553, 16.028], [-12.492, -1.78, 15.977], [-8.89, -5.073, 16.06], [-11.508, 0.607, 15.959], [-7.897, -2.65, 15.923], [-8.922, 1.356, 16.01], [-5.275, -1.85, 15.779], [-6.087, 2.21, 15.959], [-2.454, -1.014, 15.868], [-10.732, -3.474, 15.742], [-14.366, -0.238, 15.918], [-12.946, 0.169, 18.113], [-9.321, -3.07, 18.058], [-10.213, 0.944, 18.169], [-6.559, -2.263, 18.083], [-7.481, 1.786, 18.136], [-3.873, -1.466, 18.044], [-4.727, 2.594, 18.076], [-1.141, -0.685, 18.115], [-4.737, -3.876, 18.133], [-8.382, -0.659, 18.136], [-9.342, 3.361, 18.146], [-5.67, 0.168, 18.157], [-6.544, 4.203, 18.147], [-2.954, 0.941, 18.175], [-11.132, -1.455, 18.132], [-7.505, -4.684, 18.179], [-6.126, -4.282, 20.294], [-9.757, -1.051, 20.294], [-10.665, 2.988, 20.294], [-7.034, -0.244, 20.294], [-7.942, 3.796, 20.294], [-4.311, 0.564, 20.294], [-12.48, -1.859, 20.294], [-8.849, -5.09, 20.294], [-11.572, 0.564, 20.294], [-7.942, -2.667, 20.294], [-8.849, 1.372, 20.294], [-5.219, -1.859, 20.294], [-6.126, 2.18, 20.294], [-2.496, -1.051, 20.294], [-10.665, -3.475, 20.294], [-14.295, -0.244, 20.294], [-12.934, 0.16, 22.391], [-9.303, -3.071, 22.391], [-10.211, 0.968, 22.391], [-6.58, -2.263, 22.391], [-7.488, 1.776, 22.391], [-3.857, -1.455, 22.391], [-4.765, 2.584, 22.391], [-1.134, -0.647, 22.391], [-4.765, -3.878, 22.391], [-8.396, -0.647, 22.391], [-9.303, 3.392, 22.391], [-5.672, 0.16, 22.391], [-6.58, 4.199, 22.391], [-2.95, 0.968, 22.391], [-11.118, -1.455, 22.391], [-7.488, -4.686, 22.391]]}, "structure_relaxed_by_DFT": {"cell_angstrom": [[-7.261, 6.462, 0.0], [-7.261, -6.462, 0.0], [0.0, 0.0, 27.891]], "elements": ["F", "F", "F", "F", "F", "F", "F", "F", "Li", "Li", "Li", "Li", "Y", "Y", "Y", "Y", "F", "F", "F", "F", "F", "F", "F", "F", "F", "F", "F", "F", "F", "F", "F", "F", "Li", "Li", "Li", "Li", "Y", "Y", "Y", "Y", "F", "F", "F", "F", "F", "F", "F", "F", "F", "F", "F", "F", "F", "F", "F", "F", "Li", "Li", "Li", "Li", "Y", "Y", "Y", "Y", "F", "F", "F", "F", "F", "F", "F", "F", "Pd", "Pd", "Pd", "Pd", "Pd", "Pd", "Pd", "Pd", "Cu", "Cu", "Cu", "Cu", "Cu", "Cu", "Cu", "Cu", "Pd", "Pd", "Pd", "Pd", "Pd", "Pd", "Pd", "Pd", "Cu", "Cu", "Cu", "Cu", "Cu", "Cu", "Cu", "Cu", "Pd", "Pd", "Pd", "Pd", "Pd", "Pd", "Pd", "Pd", "Cu", "Cu", "Cu", "Cu", "Cu", "Cu", "Cu", "Cu", "Pd", "Pd", "Pd", "Pd", "Pd", "Pd", "Pd", "Pd", "Cu", "Cu", "Cu", "Cu", "Cu", "Cu", "Cu", "Cu"], "positions_angstrom": [[-1.198, 0.809, 5.5], [-8.459, 0.809, 5.5], [-5.635, 1.029, 5.938], [-12.896, 1.029, 5.938], [-10.982, -1.295, 5.834], [-3.721, -1.295, 5.834], [-7.106, 4.51, 6.214], [-7.106, -1.952, 6.214], [-12.624, -0.77, 6.499], [-5.363, -0.77, 6.499], [-3.734, 2.269, 6.659], [-10.995, 2.269, 6.659], [-9.093, -0.933, 6.69], [-1.832, -0.933, 6.69], [-7.234, -4.217, 6.705], [-7.234, 2.245, 6.705], [-9.295, -3.234, 6.669], [-9.295, 3.228, 6.669], [-5.236, 2.961, 7.533], [-5.236, -3.502, 7.533], [-3.098, 0.779, 7.56], [-10.359, 0.779, 7.56], [-7.612, -6.054, 7.892], [-7.612, 0.409, 7.892], [-12.287, -1.01, 8.483], [-5.026, -1.01, 8.483], [-9.491, -1.293, 8.842], [-2.23, -1.293, 8.842], [-7.491, -3.393, 8.804], [-7.491, 3.07, 8.804], [-3.422, 2.619, 9.544], [-10.683, 2.619, 9.544], [-9.077, -2.888, 9.684], [-9.077, 3.574, 9.684], [-7.261, -6.119, 9.683], [-7.261, 0.343, 9.683], [-5.446, 3.574, 9.684], [-5.446, -2.888, 9.684], [-3.631, 0.343, 9.683], [-10.892, 0.343, 9.683], [-5.654, 1.304, 9.802], [-12.916, 1.306, 9.803], [-1.612, 0.804, 10.595], [-8.867, 0.809, 10.577], [-6.846, 5.202, 10.519], [-6.862, -1.272, 10.508], [-11.305, -1.526, 10.872], [-4.066, -1.519, 10.884], [-8.718, -3.045, 11.503], [-8.69, 3.421, 11.476], [-5.924, 3.139, 11.809], [-5.947, -3.331, 11.812], [-3.878, 0.996, 11.874], [-11.134, 0.991, 11.861], [-7.047, 0.626, 12.638], [-7.07, -5.818, 12.673], [-5.419, 1.617, 12.74], [-12.684, 1.595, 12.726], [-10.919, -1.759, 12.762], [-3.67, -1.748, 12.774], [-9.142, -4.882, 12.744], [-9.125, 1.584, 12.702], [-7.244, -1.636, 12.651], [-7.242, 4.826, 12.656], [-9.275, -0.698, 12.978], [-2.02, -0.711, 12.975], [-12.554, -1.263, 13.469], [-5.311, -1.328, 13.547], [-3.378, 2.984, 13.514], [-10.608, 2.994, 13.439], [-7.799, -3.403, 13.823], [-7.742, 3.0, 13.766], [-6.131, -4.344, 15.997], [-9.74, -1.064, 15.951], [-10.687, 3.078, 15.886], [-7.058, -0.135, 15.947], [-7.948, 3.776, 16.017], [-4.318, 0.545, 15.963], [-12.489, -1.737, 15.916], [-8.89, -5.04, 15.998], [-11.477, 0.635, 15.955], [-7.87, -2.627, 15.944], [-8.952, 1.371, 16.02], [-5.321, -1.847, 15.85], [-6.057, 2.247, 15.968], [-2.431, -0.988, 15.898], [-10.755, -3.468, 15.807], [-14.396, -0.243, 15.944], [-12.94, 0.18, 18.07], [-9.317, -3.059, 18.04], [-10.215, 0.939, 18.155], [-6.564, -2.269, 18.095], [-7.481, 1.798, 18.1], [-3.87, -1.456, 18.028], [-4.734, 2.587, 18.084], [-1.139, -0.684, 18.114], [-4.73, -3.87, 18.063], [-8.376, -0.65, 18.077], [-9.348, 3.365, 18.09], [-5.678, 0.167, 18.098], [-6.537, 4.214, 18.081], [-2.949, 0.948, 18.106], [-11.141, -1.459, 18.076], [-7.506, -4.686, 18.124], [-6.126, -4.287, 20.25], [-9.756, -1.056, 20.25], [-10.664, 2.984, 20.25], [-7.033, -0.248, 20.25], [-7.941, 3.791, 20.25], [-4.31, 0.56, 20.25], [-12.479, -1.863, 20.25], [-8.849, -5.094, 20.25], [-11.572, 0.56, 20.25], [-7.941, -2.671, 20.25], [-8.849, 1.368, 20.25], [-5.218, -1.863, 20.25], [-6.126, 2.176, 20.25], [-2.495, -1.056, 20.25], [-10.664, -3.479, 20.25], [-14.295, -0.248, 20.25], [-12.933, 0.156, 22.348], [-9.302, -3.075, 22.348], [-10.21, 0.964, 22.348], [-6.579, -2.267, 22.348], [-7.487, 1.772, 22.348], [-3.856, -1.459, 22.348], [-4.764, 2.58, 22.348], [-1.134, -0.652, 22.348], [-4.764, -3.883, 22.348], [-8.395, -0.652, 22.348], [-9.302, 3.387, 22.348], [-5.672, 0.156, 22.348], [-6.58, 4.195, 22.348], [-2.949, 0.964, 22.348], [-11.118, -1.459, 22.348], [-7.487, -4.69, 22.348]]}, "run_times": ["search of a film's placings with PET-MAD (136 atoms): 84 s on 16 vCPUs (Intel Xeon).", "r²SCAN+rVV10 relaxation of a slab, 5 runs (64 to 136 atoms): 30 to 646 s each on 16 vCPUs (AMD EPYC).", "r²SCAN+rVV10 levels of a slab (136 atoms): 103 s on 16 vCPUs (AMD EPYC)."]}